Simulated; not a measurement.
{"formula": "Sc3PdGa3Si2", "space_group": "P-62m", "property": "relaxed structure and formation energy", "method": {"name": "r²SCAN", "program": "dft", "known_error": "On alloys and other crystals with few anions or none in our tests, it missed measured formation enthalpies by 0.05 eV per atom and volumes by 1.5% on average. Its competing phases and elements may have used any of our builds. Put on one zero, their energies agreed within 0.13 meV per atom in nine of ten, but about one magnetic run in fifty ended in another state."}, "notes": ["A learned potential took the relaxation's first steps, and DFT finished it. No distortion of lower symmetry was looked for, except any that an order of spins or orbitals brings, so the crystal may be unstable against one.", "The hull is built from a list of measured and predicted phases of these elements, in the same method. Most of those were relaxed by a learned potential and then loosely by DFT, which in a few left the potential's cell as it was.", "In our tests the cohesive energies of 22 transition metals missed by 0.4 eV per atom on average, and a compound carries its elements' errors in proportion.", "The states at the Fermi level are averaged over about 0.1 eV.", "Our list of phases has no other structure of this formula, so none was compared."], "structure": {"cell": {"a": 6.582, "c": 4.044}, "sites": [["Sc", "3f", 0.4212, 0, 0], ["Pd", "1a", 0, 0, 0], ["Ga", "3g", 0.7516, 0, 0.5], ["Si", "2d", "1/3", "2/3", 0.5]], "relaxed_in": "r²SCAN", "before_relaxation": {"source": "a calculated one from the Alexandria database", "space_group": "P-62m", "cell": {"a": 6.63, "c": 4.054}, "sites": [["Sc", "3f", 0.4221, 0, 0], ["Pd", "1a", 0, 0, 0], ["Ga", "3g", 0.7509, 0, 0.5], ["Si", "2d", "1/3", "2/3", 0.5]]}}, "values": {"formation_energy_eV_per_atom": -0.761, "energy_above_hull_meV_per_atom": 22, "cohesive_energy_eV_per_atom": 4.54, "band_gap_eV": 0.0, "states_at_fermi_level_per_eV_per_atom": 0.41, "unenhanced_sommerfeld_coefficient_mJ_per_K2_per_mol_of_atoms": 0.97, "density_g_per_cm3": 5.54, "volume_Å3_per_atom": 16.86, "magnetic_order": "none", "dimensions_of_bonding": 3, "is_polar": false, "nearest_neighbours_Å": {"Ga–Si": 2.52, "Pd–Ga": 2.6, "Sc–Pd": 2.77}, "neighbours": {"Sc": "1 Pd at 2.77 Å, 4 Si at 2.82 Å, 6 Ga (2 at 2.97 and 4 at 3.15 Å) and 4 Sc at 3.41 Å", "Pd": "6 Ga at 2.60 Å and 3 Sc at 2.77 Å", "Ga": "2 Si at 2.52 Å, 2 Pd at 2.60 Å, 2 Ga at 2.83 Å and 6 Sc (2 at 2.97 and 4 at 3.15 Å)", "Si": "3 Ga at 2.52 Å and 6 Sc at 2.82 Å"}, "shortest_distances_of_other_pairs_Å": {"Si–Si": 3.8}, "lowest_mixture_of_other_formulas": [{"formula": "Sc5Pd4Si6", "space_group": "Immm", "share_of_atoms": 0.351, "formation_energy_eV_per_atom": -0.992}, {"formula": "ScGa3", "space_group": "Pm-3m", "share_of_atoms": 0.328, "formation_energy_eV_per_atom": -0.513, "structure_is_from": "the Materials Project"}, {"formula": "ScSi", "space_group": "Cmcm", "share_of_atoms": 0.164, "formation_energy_eV_per_atom": -0.87, "structure_is_from": "the Materials Project"}, {"formula": "Sc3PdGa5", "space_group": "P-62m", "share_of_atoms": 0.158, "formation_energy_eV_per_atom": -0.79, "structure_is_by_analogy": true}], "energy_above_that_mixture_meV_per_atom": 22}, "notes_on_the_results": {"notes": ["The formation energy is relative to hcp Sc (ferromagnetic in r²SCAN, unlike the real metal; the moments lower that metal by about 40 meV per Sc atom), fcc Pd (ferromagnetic in r²SCAN, unlike the real metal; the moments lower that metal by about 10 meV per Pd atom), α-Ga and diamond Si.", "No lower state came from starting with parallel or opposed spins."]}, "run_times": {"relaxation_and_ground_state": ["The learned potential PET-MAD, first guess at the structure, which DFT may not use (9 atoms): 13 s on 4 vCPUs (AMD EPYC).", "r²SCAN single point, 11 runs: from 9 s (9 atoms, 243 k-points, light settings) to 34 s (18 atoms, 135 k-points, spin-polarised, light settings) on 4 vCPUs (AMD EPYC), summing to 3.0 min.", "r²SCAN single point, 3 runs (18 atoms, spin-polarised, light settings): from 21 s (180 k-points) to 28 s (162 k-points) on 16 vCPUs (AMD EPYC), summing to 73 s.", "r²SCAN relaxation (9 atoms, 324 k-points, 5 steps): 34 s on 4 vCPUs (AMD EPYC).", "r²SCAN relaxation (9 atoms, 768 k-points, 4 steps): 14 s on 16 vCPUs (AMD EPYC).", "r²SCAN single point with band energies (9 atoms, 360 k-points, bands at 134 k-points): 23 s on 4 vCPUs (AMD EPYC).", "Together these used 40 vCPU-minutes."]}}